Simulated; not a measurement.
{"formula": "C7H8IN", "space_group": "P2_12_12_1", "property": "Bader charges", "method": {"name": "r²SCAN+rVV10, with Bader's analysis of the density", "program": "our DFT code", "known_error": "In our tests on over 100 crystals, our DFT code's and VASP's mean charges of an element differed by 0.01 e in the median, and by about 0.3 e at most, in perchlorates, where our DFT code's match a calculation with all the electrons."}, "notes": ["Sites are numbered by element in the order of the structure's list, and are given only where an element's atoms differ by 0.05 e or more.", "A Bader charge is not an oxidation state: in a salt it's usually smaller, and in an alloy it also counts how the atoms share the space.", "Our own script averages the atoms' charges, and gives any maximum of the density on a bond between two like atoms of a non-metal or metalloid to those atoms.", "The values leave out spin–orbit coupling.", "The remaining notes are on the crystal's structure and ground state.", "In a crystal of molecules, the gap in r²SCAN+rVV10 was typically 35 to 45% narrower than by G₀W₀ in our tests."], "structure": {"cell": {"a": 5.492, "b": 8.691, "c": 15.306}, "sites": [["C", "4a", 0.0292, 0.0042, 0.4226], ["C", "4a", 0.0228, 0.6374, 0.9329], ["C", "4a", 0.0477, 0.5194, 0.3994], ["C", "4a", 0.1081, 0.5324, 0.9944], ["C", "4a", 0.1344, 0.4146, 0.3384], ["C", "4a", 0.1491, 0.6623, 0.8555], ["C", "4a", 0.1743, 0.5478, 0.4771], ["H", "4a", 0.0774, 0.1985, 0.9774], ["H", "4a", 0.0326, 0.3942, 0.2788], ["H", "4a", 0.048, 0.8811, 0.4091], ["H", "4a", 0.121, 0.0804, 0.1132], ["H", "4a", 0.0636, 0.5557, 0.1336], ["H", "4a", 0.1457, 0.1982, 0.5539], ["H", "4a", 0.2104, 0.0546, 0.4261], ["H", "4a", 0.1267, 0.6436, 0.598], ["N", "4a", 0.0953, 0.662, 0.5338], ["I", "4a", 0.0049, 0.8172, 0.7633]], "relaxed_in": "r²SCAN+rVV10", "starting_structure": "a measured one from the Crystallography Open Database"}, "values": {"mean_charges_e": {"C": 0.0, "H": 0.14, "N": -1.23, "I": 0.08}, "charges_of_unlike_sites_e": {"C1": -0.03, "C2": -0.01, "C3": -0.04, "C4": 0.0, "C5": -0.01, "C6": -0.29, "C7": 0.41, "H1": 0.43, "H2": 0.06, "H3": 0.02, "H4": 0.06, "H5": 0.03, "H6": 0.07, "H7": 0.04, "H8": 0.41}, "mean_basin_volumes_Å3": {"C": 10.5, "H": 6.0, "N": 15.1, "I": 46.4}}, "ground_state": {"method": "r²SCAN+rVV10", "program": "our DFT code", "energy_above_hull_meV_per_atom": 202, "magnetic_order": "none"}, "notes_on_the_results": {"notes": ["The remaining notes are on the crystal's structure and ground state.", "Its volume ends 7% smaller than in the measured structure from which it began. The calculation leaves out thermal and zero-point expansion."]}, "run_times": {"this_property": ["Our DFT code, r²SCAN+rVV10 single point with Bader charges (68 atoms, 60 k-points): 45 s on 16 vCPUs (Intel Xeon)."]}}